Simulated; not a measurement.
{"series": "surface segregation, as the face changes (dopant: As; its sublattice: anion sites; crystal: GaP; cover: none)", "what_changes": "the face", "about": "These values are gathered from the members' own records, and the series may have further members that aren't given here. A pair of members is compared in the methods that have both. The methods disagree on it if two put it in opposite orders, each by more than any stated margin, and it's otherwise too close to tell if one is within that margin. Signs are counted likewise. A percentage is null where the mean size is within the margin. Agreement between methods doesn't show that they're right.", "quantities": [{"quantity": "the segregation energy from a deep layer to the lowest site in the outermost layer of the atoms that it replaces, with any cover left in place, in eV", "methods_and_checks": ["Plane-wave PAW DFT on slabs in the DFT code, with no zero-point terms. The structures were relaxed with r²SCAN+rVV10, and any other method is a single point on those. This sort of step missed our check against measurements. Against 6 measured segregation enthalpies on Si(001) and Ge(001), r²SCAN+rVV10 was off by 0.29 eV on average (53% of their mean size), and too low in 4. On the same structures the error was 0.30 eV (53%) in HSE06-D3(BJ), 0.26 eV (47%) in rev-vdW-DF2, 0.28 eV (51%) in RPBE. Of 9 differences over 0.3 eV between those cases, r²SCAN+rVV10 had the right sign in 8, and was off by 0.39 eV (72%) on average. The references are all one laboratory's, from growth that may not have reached equilibrium, and no compound was checked. RPBE has no dispersion term, so can put a state that dispersion binds, as it does a large adsorbed molecule, far too high. The methods' agreement is therefore also counted without it. "], "members": [{"member": "(001)-2×4 with mixed dimers", "r²SCAN+rVV10": -0.33, "HSE06-D3(BJ)": -0.3, "rev-vdW-DF2": -0.36, "RPBE": -0.38, "ωB97M-V": -0.31}, {"member": "(110)", "r²SCAN+rVV10": -0.27, "HSE06-D3(BJ)": -0.24, "rev-vdW-DF2": -0.31, "RPBE": -0.31, "ωB97M-V": -0.24}], "agreement": {"margin": 0.03, "all methods but RPBE": {"on_each_member's_sign": {"agree": 2, "disagree": 0}, "on_each_pair's_order": {"agree": 1, "disagree": 0}}, "all methods": {"on_each_member's_sign": {"agree": 2, "disagree": 0}, "on_each_pair's_order": {"agree": 1, "disagree": 0}}, "HSE06-D3(BJ) against r²SCAN+rVV10": {"on_each_member's_sign": {"agree": 2, "disagree": 0}, "on_each_pair's_order": {"agree": 1, "disagree": 0}, "mean_difference": 0.03, "mean_absolute_difference_as_percent_of_the_mean_size": 10.0, "mean_absolute_difference_in_changes_between_members_as_percent_of_their_mean_size": 0.0}, "rev-vdW-DF2 against r²SCAN+rVV10": {"on_each_member's_sign": {"agree": 2, "disagree": 0}, "on_each_pair's_order": {"agree": 1, "disagree": 0}, "mean_difference": -0.035, "mean_absolute_difference_as_percent_of_the_mean_size": 11.7, "mean_absolute_difference_in_changes_between_members_as_percent_of_their_mean_size": 16.7}, "ωB97M-V against r²SCAN+rVV10": {"on_each_member's_sign": {"agree": 2, "disagree": 0}, "on_each_pair's_order": {"agree": 1, "disagree": 0}, "mean_difference": 0.025, "mean_absolute_difference_as_percent_of_the_mean_size": 8.3, "mean_absolute_difference_in_changes_between_members_as_percent_of_their_mean_size": 16.7}, "RPBE against r²SCAN+rVV10": {"on_each_member's_sign": {"agree": 2, "disagree": 0}, "on_each_pair's_order": {"agree": 1, "disagree": 0}, "mean_difference": -0.045, "mean_absolute_difference_as_percent_of_the_mean_size": 15.0, "mean_absolute_difference_in_changes_between_members_as_percent_of_their_mean_size": 16.7}}}, {"quantity": "the segregation energy from a deep layer to the lowest site in the second outermost layer of the atoms that it replaces, with any cover left in place, in eV", "methods_and_checks": ["Plane-wave PAW DFT on slabs in the DFT code, with no zero-point terms. The structures were relaxed with r²SCAN+rVV10, and any other method is a single point on those. This sort of step missed our check against measurements. Against 6 measured segregation enthalpies on Si(001) and Ge(001), r²SCAN+rVV10 was off by 0.29 eV on average (53% of their mean size), and too low in 4. On the same structures the error was 0.30 eV (53%) in HSE06-D3(BJ), 0.26 eV (47%) in rev-vdW-DF2, 0.28 eV (51%) in RPBE. Of 9 differences over 0.3 eV between those cases, r²SCAN+rVV10 had the right sign in 8, and was off by 0.39 eV (72%) on average. The references are all one laboratory's, from growth that may not have reached equilibrium, and no compound was checked. RPBE has no dispersion term, so can put a state that dispersion binds, as it does a large adsorbed molecule, far too high. The methods' agreement is therefore also counted without it. "], "members": [{"member": "(001)-2×4 with mixed dimers", "r²SCAN+rVV10": -0.15, "HSE06-D3(BJ)": -0.14, "rev-vdW-DF2": -0.16, "RPBE": -0.15, "ωB97M-V": -0.15}, {"member": "(110)", "r²SCAN+rVV10": -0.01, "HSE06-D3(BJ)": 0.0, "rev-vdW-DF2": -0.03, "RPBE": -0.03, "ωB97M-V": -0.01}], "agreement": {"margin": 0.03, "all methods but RPBE": {"on_each_member's_sign": {"agree": 1, "disagree": 0, "too_close_to_tell": 1}, "on_each_pair's_order": {"agree": 1, "disagree": 0}}, "all methods": {"on_each_member's_sign": {"agree": 1, "disagree": 0, "too_close_to_tell": 1}, "on_each_pair's_order": {"agree": 1, "disagree": 0}}, "HSE06-D3(BJ) against r²SCAN+rVV10": {"on_each_member's_sign": {"agree": 1, "disagree": 0, "too_close_to_tell": 1}, "on_each_pair's_order": {"agree": 1, "disagree": 0}, "mean_difference": 0.01, "mean_absolute_difference_as_percent_of_the_mean_size": 12.5, "mean_absolute_difference_in_changes_between_members_as_percent_of_their_mean_size": 0.0}, "rev-vdW-DF2 against r²SCAN+rVV10": {"on_each_member's_sign": {"agree": 1, "disagree": 0, "too_close_to_tell": 1}, "on_each_pair's_order": {"agree": 1, "disagree": 0}, "mean_difference": -0.015, "mean_absolute_difference_as_percent_of_the_mean_size": 18.8, "mean_absolute_difference_in_changes_between_members_as_percent_of_their_mean_size": 7.1}, "ωB97M-V against r²SCAN+rVV10": {"on_each_member's_sign": {"agree": 1, "disagree": 0, "too_close_to_tell": 1}, "on_each_pair's_order": {"agree": 1, "disagree": 0}, "mean_difference": 0.0, "mean_absolute_difference_as_percent_of_the_mean_size": 0.0, "mean_absolute_difference_in_changes_between_members_as_percent_of_their_mean_size": 0.0}, "RPBE against r²SCAN+rVV10": {"on_each_member's_sign": {"agree": 1, "disagree": 0, "too_close_to_tell": 1}, "on_each_pair's_order": {"agree": 1, "disagree": 0}, "mean_difference": -0.01, "mean_absolute_difference_as_percent_of_the_mean_size": 12.5, "mean_absolute_difference_in_changes_between_members_as_percent_of_their_mean_size": 14.3}}}]}